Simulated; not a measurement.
{"formula": "Li2ZnGeO4", "space_group": "Pc", "property": "band gap", "method": {"name": "HSE06, without phonons or spin–orbit coupling, but for the values that name the coupling", "program": "dft"}, "values": {"band_gap_eV": 5.09, "gap_type": "direct", "valence_top_at": "Γ", "conduction_bottom_at": "Γ", "least_direct_gap_eV": 5.09, "band_gap_with_spin_orbit_eV": 5.09}, "structure": {"cell": {"a": 5.028, "b": 5.421, "c": 8.069, "beta": 128.33}, "sites": [["Li", "2a", 0, 0.164, 0], ["Li", "2a", 0.2512, 0.3282, 0.7515], ["Zn", "2a", 0.7462, 0.3343, 0.2477], ["Ge", "2a", 0.4946, 0.1682, 0.5003], ["O", "2a", 0.1436, 0.1751, 0.4997], ["O", "2a", 0.3778, 0.3221, 0.2711], ["O", "2a", 0.6083, 0.1386, 0.0005], ["O", "2a", 0.8375, 0.3211, 0.7289]], "relaxed_in": "r²SCAN", "starting_structure": "a calculated one from the Materials Project"}, "ground_state": {"method": "r²SCAN", "program": "dft", "energy_above_hull_meV_per_atom": 0, "band_gap_eV": 3.85, "magnetic_order": "none"}, "notes_on_the_results": {"notes": ["Spin–orbit coupling doesn't change the gap in r²SCAN on this structure, and so is taken not to change HSE06's."], "on_the_method": {"known_error": "In our tests on crystals other than halides to which it gave 4 to 6 eV, HSE06 missed 14 measured band gaps by 0.4 eV on average, nearly always too narrow, and 28 edges of absorption by as much, either way."}}, "run_times": {"this_property": ["HSE06 single point with band energies (16 atoms, 36 k-points, bands at 6 k-points): 27 s on 16 vCPUs (AMD EPYC).", "r²SCAN+SOC single point with band energies (16 atoms, 54 k-points, with a search for the band edges over many further k-points): 39 s on 16 vCPUs (AMD EPYC).", "Together these used 18 vCPU-minutes.", "Of these, the runs added for a study of the band edges with spin–orbit coupling (methods run: r²SCAN+SOC) used 10 vCPU-minutes.", "A calculation may also rest on runs that weren't added for it."]}}